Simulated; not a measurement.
{"formula": "YbP5", "space_group": "P2_1/m", "property": "magnetic ground state among collinear orders", "method": {"name": "r²SCAN", "program": "dft", "known_error": "On compounds of Ce, Yb and the actinides in our tests, it told rightly whether a magnet has a net moment or is an antiferromagnet in 29 of 41, and gave moments to 30 of 43 that have no magnetic order."}, "notes": ["The moments are spins alone, and a site's is that within a sphere whose radius is about 0.4 of its atom's shortest bond.", "The values with spin–orbit coupling rest on a further run, with no atom moved and the spins started along c. All the others leave it out.", "r²SCAN binds trivalent Yb too weakly, by about 0.6 eV for each Yb atom beyond its usual error, and divalent YbCl₂ by 0.4, in our tests against measurement. It also puts Yb's filled 4f levels too high, which narrows the gap of a compound of divalent Yb or closes it.", "r²SCAN can give a metal moments that are too large, or that the real one lacks, and can choose the wrong order."], "caution": "Some of these results are doubtful; see the notes after them.", "structure": {"cell": {"a": 4.922, "b": 9.447, "c": 5.355, "beta": 103.96}, "sites": [["Yb", "2e", 0.0208, 0.25, 0.3636], ["P", "2e", 0.2751, 0.25, 0.9135], ["P", "4f", 0.2969, 0.5428, 0.4032], ["P", "4f", 0.3846, 0.5943, 0.0336]], "relaxed_in": "r²SCAN", "starting_structure": "a calculated one from the Materials Project"}, "values": {"magnetic_order": "antiferromagnetic", "kind_of_order_is_decided_in_this_method": true, "net_moment_μB_per_formula_unit": 0.0, "site_moments_μB": {"Yb": [0.45, -0.45]}, "with_spin_orbit": {"sizes_of_spin_moments_μB": {"Yb": 0.35}}, "without_it_on_the_same_k_points": {"sizes_of_spin_moments_μB": {"Yb": 0.45}}, "list_of_orders": [{"order": "spins opposed in all of the Yb–Yb pairs at 4.88 Å, half at 4.97 Å and none at 5.37 Å", "energy_meV_per_magnetic_atom": -1.7}, {"order": "spins opposed in all of the Yb–Yb pairs at 4.88 Å, all at 4.97 Å and none at 5.37 Å", "energy_meV_per_magnetic_atom": -1.6}, {"order": "spins opposed in all of the Yb–Yb pairs at 4.88 Å, none at 4.97 Å and none at 5.37 Å", "energy_meV_per_magnetic_atom": -1.5}, {"order": "spins opposed in all of the Yb–Yb pairs at 4.88 Å, half at 4.97 Å and all at 5.37 Å", "energy_meV_per_magnetic_atom": -1.5}, {"order": "parallel spins", "energy_meV_per_magnetic_atom": 0}, {"order": "the ground state's order (spins opposed in none of the Yb–Yb pairs at 4.88 Å, all at 4.97 Å and all at 5.37 Å)", "energy_meV_per_magnetic_atom": 0.5}]}, "ground_state": {"method": "r²SCAN", "program": "dft", "energy_above_hull_meV_per_atom": 13}, "notes_on_the_results": {"notes": ["By their coarse meshes of k-points, the list's energies can be several meV off.", "Another structure of this formula, one from the Materials Project in space group P2_1, lies 13 meV per atom below the crystal.", "Spins are parallel out to 4.92 Å, and opposed in all of the Yb–Yb pairs at 4.96 Å and in all at 5.35 Å. The spins form (001) layers 1.4 to 3.8 Å apart, two up and two down.", "This is the lowest state found from 13 collinear starts. The list's distances and energies, per Yb, are from rougher runs with fewer k-points, on the structure relaxed from parallel spins. With the two compared states relaxed and with the full k-points, this state lies 4.9 meV per Yb below parallel spins. The order that is lowest in the list ends 3.2 meV per Yb above this one. The list leaves out further states, from −1.4 up."]}}